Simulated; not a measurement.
{"material": "amorphous Ti₀.₉Hf₀.₁O₂ on monolayer MoS₂", "family": "amorphous insulators on monolayer channels", "design": {"channel": "MoS2", "host": "Ti", "guest": "Hf", "share": 0.1, "nitrogen": 0}, "what": "one cell of amorphous Ti₀.₉Hf₀.₁O₂", "formula": "Hf3Ti31O68", "method": "Quenched from the melt with the learned potential PET-MAD, which also gave the vibrations, and relaxed with its cell in r²SCAN (our DFT code). The gap with vibrations is from one snapshot, so its difference from the gap at rest is noisy. A gap is at Γ. It passes over one filled level for every 20 anions, and up to as many empty ones that are spread over fewer than ten atoms. The number of empty levels that are passed over is 2 in r²SCAN, 2 in HSE06, and in dielectric-dependent PBE0 2 at rest and 1 in the snapshot. So those four gaps may not all end on the same level. With 1 empty level passed over in each, and the same filled ones, the gaps would be 3.34, 4.56, 5.01 and 4.71 eV. Our DFT code is version 0.2.0, and VASP is version 6.6.1, in our patched build r10. PET-MAD gives forces in two ways, as the gradient of its energy and by a quicker direct prediction, which needn't agree with it. This cell was quenched with the gradient, and the glasses in the method's own check against measurements with the direct forces. The optical permittivity is from r²SCAN in VASP.", "check_against_measurements": {"summary": "This method failed its check, against 20 barriers for holes by photoemission on MoS₂ and WS₂ of one or more layers. A change of insulator was 1.31 eV off (root mean square), where 0.5 was allowed and predicting no change gives 1.28. The values were 1.0 eV off, and the worst, one each of TiO₂ and ZnO, 2.5 eV. Three changes of channel on silica were 0.95 eV off, against 0.57. Six conduction edges by internal photoemission were from 0.4 eV too low to 1.4 eV too high. These figures are from before hydrogen was tethered to the anions in the melt. The channel's gap, which the barrier for electrons subtracts, is unchecked, as are the density, the permittivity and the bonds.", "properties": {}}, "caveats": ["By our own rule, a cell is partly crystallised if its cations' strongest Bragg peak is over half a perfect crystal's. Glassy ones have 0.15 to 0.4 of it, and some lie between.", "The hybrid's gaps of these glasses can miss those of real films by about 2 eV either way. Silica's is 9.9 eV against a measured 8.9 (Afanas'ev and Stesmans, 2000)."], "quench_ps": 13.8, "partly_crystallised": false, "density_g_cm3": 3.82, "optical_permittivity_zz": 4.609, "gap_ev": {"r2scan": 3.47, "hse06": 4.682, "dielectric_dependent_pbe0": 5.127, "dielectric_dependent_pbe0_with_vibrations": 4.708}, "cations": {"Hf": {"anions_around": 6.333, "median_bond_angstrom": 2.105}, "Ti": {"anions_around": 5.258, "median_bond_angstrom": 1.921}}, "largest_force_left_ev_angstrom": 0.038, "structure_from_learned_potential": {"lattice_angstrom": [[11.049, 0.0, 0.0], [0.0, 11.049, 0.0], [0.0, 0.0, 11.049]], "sites_fractional": [["O", 0.3598, 0.1914, 0.7303], ["O", 0.8145, 0.2107, 0.3349], ["O", 0.1044, 0.4866, 0.763], ["O", 0.9259, 0.0098, 0.7232], ["Ti", 0.4986, 0.62, 0.8533], ["O", 0.9927, 0.0485, 0.3808], ["O", 0.1952, 0.3347, 0.2014], ["O", 0.7806, 0.0964, 0.0348], ["O", 0.9159, 0.2379, 0.5649], ["Ti", 0.3236, 0.7359, 0.6006], ["Hf", 0.1883, 0.3924, 0.3699], ["Ti", 0.2427, 0.1914, 0.5884], ["O", 0.9152, 0.202, 0.8441], ["O", 0.998, 0.3889, 0.3739], ["Ti", 0.6449, 0.9405, 0.5945], ["O", 0.994, 0.0122, 0.9787], ["O", 0.2195, 0.3694, 0.5671], ["Ti", 0.8441, 0.779, 0.7691], ["Ti", 0.2867, 0.863, 0.8259], ["O", 0.3907, 0.5576, 0.579], ["O", 0.3689, 0.4106, 0.3578], ["O", 0.498, 0.1251, 0.1473], ["O", 0.83, 0.4179, 0.9226], ["O", 0.6759, 0.288, 0.0448], ["Ti", 0.4844, 0.0771, 0.7625], ["O", 0.0001, 0.7667, 0.7258], ["Ti", 0.1611, 0.0303, 0.3563], ["Ti", 0.6504, 0.5315, 0.2963], ["O", 0.2513, 0.8657, 0.6635], ["O", 0.9386, 0.5573, 0.5512], ["O", 0.3956, 0.9643, 0.3187], ["O", 0.1215, 0.8659, 0.3594], ["O", 0.4078, 0.6229, 0.9889], ["O", 0.5105, 0.177, 0.9001], ["Ti", 0.4916, 0.8058, 0.3777], ["Ti", 0.0362, 0.0733, 0.8167], ["O", 0.9207, 0.7323, 0.3649], ["Hf", 0.8117, 0.1618, 0.6895], ["Ti", 0.2491, 0.4863, 0.6788], ["Ti", 0.6054, 0.1215, 0.0301], ["Ti", 0.502, 0.3321, 0.3902], ["O", 0.5903, 0.9468, 0.044], ["Ti", 0.9465, 0.5668, 0.3916], ["O", 0.1278, 0.1526, 0.6898], ["O", 0.3306, 0.7556, 0.4201], ["Ti", 0.9622, 0.2286, 0.4143], ["Ti", 0.3671, 0.2951, 0.8829], ["Ti", 0.849, 0.2695, 0.9878], ["Ti", 0.1355, 0.3549, 0.0568], ["O", 0.589, 0.6641, 0.3849], ["O", 0.512, 0.8022, 0.207], ["O", 0.4266, 0.3618, 0.0291], ["O", 0.572, 0.1622, 0.3675], ["O", 0.5812, 0.3852, 0.2415], ["O", 0.3786, 0.7074, 0.7647], ["O", 0.1769, 0.0446, 0.1961], ["O", 0.4828, 0.0126, 0.6005], ["O", 0.1668, 0.7654, 0.1534], ["O", 0.6097, 0.5723, 0.7008], ["O", 0.2183, 0.2651, 0.9401], ["O", 0.1833, 0.9889, 0.8709], ["O", 0.5958, 0.4509, 0.4625], ["Ti", 0.4499, 0.9608, 0.1514], ["Ti", 0.2545, 0.6448, 0.0554], ["O", 0.7929, 0.9642, 0.275], ["Ti", 0.2106, 0.7082, 0.3052], ["O", 0.333, 0.9301, 0.0524], ["O", 0.7307, 0.3265, 0.7198], ["O", 0.6195, 0.583, 0.1349], ["O", 0.2032, 0.7658, 0.9367], ["O", 0.8279, 0.8632, 0.9064], ["O", 0.5993, 0.4789, 0.9051], ["O", 0.1455, 0.2134, 0.4184], ["O", 0.6094, 0.7256, 0.9076], ["O", 0.1569, 0.5159, 0.0293], ["O", 0.2728, 0.0488, 0.4933], ["O", 0.1214, 0.5756, 0.359], ["O", 0.7375, 0.8202, 0.6477], ["O", 0.5958, 0.9352, 0.4245], ["O", 0.3601, 0.4379, 0.7976], ["Ti", 0.4454, 0.0689, 0.448], ["Ti", 0.7343, 0.4688, 0.7974], ["O", 0.9777, 0.887, 0.1534], ["O", 0.7658, 0.7899, 0.112], ["O", 0.4349, 0.9432, 0.8284], ["O", 0.8071, 0.5208, 0.3111], ["Ti", 0.545, 0.5948, 0.5536], ["O", 0.3106, 0.617, 0.2153], ["Ti", 0.724, 0.0823, 0.3668], ["Ti", 0.847, 0.9399, 0.0494], ["Ti", 0.5707, 0.4182, 0.066], ["Hf", 0.1443, 0.9274, 0.0561], ["O", 0.4085, 0.2273, 0.496], ["O", 0.8487, 0.6056, 0.7705], ["O", 0.7571, 0.0548, 0.5315], ["O", 0.9791, 0.2975, 0.0768], ["Ti", 0.9442, 0.8864, 0.314], ["O", 0.6571, 0.0554, 0.7344], ["O", 0.502, 0.7685, 0.5614], ["Ti", 0.621, 0.7546, 0.0745], ["Ti", 0.0158, 0.6046, 0.6896], ["O", 0.1808, 0.6341, 0.6139]]}, "structure_after_r2scan": {"lattice_angstrom": [[11.152, -0.08, -0.051], [-0.08, 10.707, -0.015], [-0.051, -0.015, 11.314]], "sites_fractional": [["O", 0.3594, 0.1938, 0.7329], ["O", 0.8132, 0.2053, 0.3444], ["O", 0.1117, 0.4865, 0.7632], ["O", 0.9194, 0.995, 0.7231], ["Ti", 0.4913, 0.6164, 0.8575], ["O", 0.9953, 0.0466, 0.3787], ["O", 0.1943, 0.3286, 0.2085], ["O", 0.7785, 0.0898, 0.02], ["O", 0.9147, 0.2307, 0.5696], ["Ti", 0.3267, 0.7367, 0.5995], ["Hf", 0.1918, 0.3899, 0.3734], ["Ti", 0.2452, 0.1896, 0.5911], ["O", 0.9174, 0.1995, 0.8373], ["O", 0.0003, 0.3827, 0.3716], ["Ti", 0.6317, 0.9282, 0.5979], ["O", 0.9969, 0.0102, 0.9689], ["O", 0.2222, 0.3692, 0.5706], ["Ti", 0.8613, 0.7931, 0.7505], ["Ti", 0.2815, 0.8604, 0.8236], ["O", 0.397, 0.5553, 0.5809], ["O", 0.3681, 0.4181, 0.3575], ["O", 0.5045, 0.1352, 0.1454], ["O", 0.8348, 0.4233, 0.9187], ["O", 0.6846, 0.2915, 0.0459], ["Ti", 0.483, 0.0766, 0.764], ["O", 0.0177, 0.7664, 0.7158], ["Ti", 0.1641, 0.0333, 0.3533], ["Ti", 0.6507, 0.5356, 0.2966], ["O", 0.2539, 0.8671, 0.6632], ["O", 0.9466, 0.5528, 0.5456], ["O", 0.388, 0.9726, 0.3154], ["O", 0.1247, 0.865, 0.3576], ["O", 0.4093, 0.6307, 0.9934], ["O", 0.5128, 0.1808, 0.8987], ["Ti", 0.4862, 0.8034, 0.3707], ["Ti", 0.037, 0.0692, 0.8091], ["O", 0.9277, 0.7257, 0.3562], ["Hf", 0.8068, 0.157, 0.6905], ["Ti", 0.2541, 0.4888, 0.6827], ["Ti", 0.606, 0.1234, 0.0268], ["Ti", 0.4993, 0.3351, 0.3894], ["O", 0.5753, 0.9485, 0.0391], ["Ti", 0.9493, 0.5585, 0.3897], ["O", 0.1268, 0.1466, 0.6869], ["O", 0.3317, 0.7555, 0.4231], ["Ti", 0.96, 0.2222, 0.4214], ["Ti", 0.3706, 0.2977, 0.8877], ["Ti", 0.8533, 0.2709, 0.9795], ["Ti", 0.1422, 0.346, 0.0631], ["O", 0.5863, 0.6671, 0.3874], ["O", 0.5122, 0.8102, 0.2079], ["O", 0.4319, 0.366, 0.0298], ["O", 0.5654, 0.1642, 0.3688], ["O", 0.5777, 0.3882, 0.242], ["O", 0.3708, 0.7, 0.7651], ["O", 0.1702, 0.0493, 0.1962], ["O", 0.4781, 0.0176, 0.6047], ["O", 0.1549, 0.7629, 0.1522], ["O", 0.6104, 0.5713, 0.7041], ["O", 0.2249, 0.2603, 0.9456], ["O", 0.1815, 0.9891, 0.8678], ["O", 0.5972, 0.4508, 0.4628], ["Ti", 0.4455, 0.9707, 0.1545], ["Ti", 0.256, 0.6482, 0.0605], ["O", 0.787, 0.949, 0.3046], ["Ti", 0.2077, 0.7137, 0.3041], ["O", 0.3265, 0.9403, 0.0596], ["O", 0.7292, 0.325, 0.7248], ["O", 0.6234, 0.5882, 0.1365], ["O", 0.2036, 0.7664, 0.9417], ["O", 0.8353, 0.8435, 0.8966], ["O", 0.6043, 0.4814, 0.9083], ["O", 0.1458, 0.2104, 0.4253], ["O", 0.6015, 0.7304, 0.9081], ["O", 0.1636, 0.511, 0.0351], ["O", 0.2729, 0.045, 0.4941], ["O", 0.126, 0.5735, 0.3562], ["O", 0.7409, 0.8154, 0.6388], ["O", 0.582, 0.9368, 0.4286], ["O", 0.3669, 0.4452, 0.8047], ["Ti", 0.4406, 0.0686, 0.4514], ["Ti", 0.7348, 0.4747, 0.7972], ["O", 0.9701, 0.8983, 0.1512], ["O", 0.7573, 0.806, 0.1043], ["O", 0.4282, 0.9412, 0.8322], ["O", 0.8041, 0.5145, 0.3169], ["Ti", 0.5492, 0.595, 0.5588], ["O", 0.3181, 0.6347, 0.2149], ["Ti", 0.7147, 0.0788, 0.3774], ["Ti", 0.8528, 0.9352, 0.0309], ["Ti", 0.5775, 0.4221, 0.0681], ["Hf", 0.142, 0.9285, 0.0565], ["O", 0.4066, 0.2316, 0.498], ["O", 0.8553, 0.6089, 0.7569], ["O", 0.7413, 0.0558, 0.5383], ["O", 0.9834, 0.293, 0.0686], ["Ti", 0.9405, 0.8866, 0.3096], ["O", 0.6531, 0.0449, 0.7385], ["O", 0.5055, 0.7728, 0.5694], ["Ti", 0.6121, 0.7628, 0.0685], ["Ti", 0.0179, 0.5994, 0.6857], ["O", 0.1865, 0.6299, 0.6079]]}, "run_times": ["r²SCAN and HSE06 on the channel in our DFT code, 2 runs (3 to 12 atoms): 8 to 30 s each on 16 vCPUs (AMD EPYC, Intel Xeon).", "melt and quench of the film with PET-MAD, 16 runs (126 atoms): 794 to 2,657 s each on 4 vCPUs (AMD EPYC, Intel Xeon).", "relaxation of the sheet on the film with PET-MAD and D3, 16 runs (162 atoms): 258 to 628 s each on 4 vCPUs (AMD EPYC, Intel Xeon).", "r²SCAN+rVV10 relaxation of the stack in our DFT code, 16 runs (162 atoms): 73 to 143 s each on 16 vCPUs (AMD EPYC, Intel Xeon).", "melt, quench and vibrations of the glass with PET-MAD, on its energy's gradient, 6 runs (102 atoms): 3,449 to 3,551 s each on 4 vCPUs (AMD EPYC).", "r²SCAN relaxation of the glass in our DFT code, 6 runs (102 atoms): 128 to 396 s each on 16 vCPUs (AMD EPYC, Intel Xeon).", "levels of the glass in our DFT code, once with HSE06 and twice with dielectric-dependent PBE0, 6 runs (102 atoms): 291 to 776 s each on 16 vCPUs (AMD EPYC, Intel Xeon)."]}